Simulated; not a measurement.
{"formula": "Mg2ZrRh4Ge", "space_group": "P4/mmm", "property": "plasma frequency and Fermi velocity", "method": {"name": "r²SCAN", "program": "The DFT code and BoltzTraP2 26.3.1", "known_error": "In our tests on 28 metals, its plasma frequencies missed the measured ones by 13% in the median and were mostly too high, most of all in the magnets Fe and FeSn, at 1.7 and 2.6 times the measured."}, "notes": ["BoltzTraP2 interpolated the bands from 396 irreducible k-points. The sums over the Fermi surface are at 300 K, without spin–orbit coupling. The plasma frequency is Drude's, unscreened. All electrons are taken to have one mean free path λ, which isn't calculated. Correlations that make electrons heavier are left out."], "values": {"plasma_frequency_eV": 3.43, "rms_fermi_velocity_1e5_m_per_s": 5.35, "resistivity_times_mean_free_path_1e-16_ohm_m2": 25.0, "lowest_plasma_frequency_eV": 3.32, "highest_plasma_frequency_eV": 3.64, "resistivity_times_mean_free_path_along_best_axis_1e-16_ohm_m2": 19.8, "resistivity_times_mean_free_path_along_worst_axis_1e-16_ohm_m2": 28.7}, "structure": {"cell": {"a": 4.329, "c": 6.39}, "sites": [["Mg", "1a", 0, 0, 0], ["Mg", "1d", 0.5, 0.5, 0.5], ["Zr", "1b", 0, 0, 0.5], ["Rh", "4i", 0, 0.5, 0.2357], ["Ge", "1c", 0.5, 0.5, 0]], "relaxed_in": "r²SCAN", "starting_structure": "a calculated one from the Open Quantum Materials Database"}, "ground_state": {"method": "r²SCAN", "program": "dft", "energy_above_hull_meV_per_atom": 12, "magnetic_order": "none"}, "notes_on_the_results": {"notes": ["The plasma frequency is 3.32 eV in the ab plane and 3.64 along c, with a root mean square of 3.43. On their own k-mesh, these sums have 0.23 states per eV and atom at the Fermi level.", "The resistivity times λ is 28.7 × 10⁻¹⁶ Ω m² in the ab plane and 19.8 along c, with a harmonic mean of 25.0."]}, "run_times": {"this_property": ["r²SCAN single point with band energies, 2 runs (8 atoms, 384 k-points): 13 s (bands at 75 k-points) and 16 s (bands at 168 k-points) on 4 vCPUs (AMD EPYC).", "r²SCAN single point with band energies, 3 runs (8 atoms, 384 k-points): from 7 s (bands at 396 k-points) to 10 s (bands at 320 k-points) on 16 vCPUs (AMD EPYC), summing to 26 s.", "BoltzTraP2, band interpolation and Boltzmann transport, 3 runs (8 atoms, 4 bands): from 7 s (396 irreducible k-points) to 11 s (168 irreducible k-points) on 4 vCPUs (Intel Xeon), summing to 28 s.", "Together these used 11 vCPU-minutes."]}}